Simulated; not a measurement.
{"formula": "SrMg6Zn2", "space_group": "P4/mmm", "property": "relaxed structure and formation energy", "method": {"name": "r²SCAN", "program": "dft", "known_error": "On alloys and other crystals with few anions or none in our tests, it missed measured formation enthalpies by 0.05 eV per atom and volumes by 1.5% on average. Its competing phases and elements may have used one too. Put on one zero, their energies agreed within 0.13 meV per atom in nine of ten, but about one magnetic run in fifty ended in another state."}, "notes": ["A learned potential took the relaxation's first steps, and DFT finished it. No distortion of lower symmetry was looked for, except any that an order of spins or orbitals brings, so the crystal may be unstable against one.", "The hull is built from a list of measured and predicted phases of these elements, in the same method. Most of those were relaxed by a learned potential and then loosely by DFT, which in a few left the potential's cell as it was.", "The states at the Fermi level are averaged over about 0.1 eV.", "A label such as Mg1 counts that element's sites, in the structure's order.", "Our list of phases has no other structure of this formula, so none was compared."], "values": {"formation_energy_eV_per_atom": -0.108, "energy_above_hull_meV_per_atom": 7, "cohesive_energy_eV_per_atom": 1.78, "band_gap_eV": 0.0, "states_at_fermi_level_per_eV_per_atom": 0.45, "unenhanced_sommerfeld_coefficient_mJ_per_K2_per_mol_of_atoms": 1.06, "density_g_per_cm3": 2.87, "volume_Å3_per_atom": 23.37, "magnetic_order": "none", "dimensions_of_bonding": 3, "is_polar": false, "nearest_neighbours_Å": {"Zn–Zn": 2.52, "Mg–Zn": 2.81, "Mg–Mg": 3.17, "Sr–Zn": 3.44}, "neighbours": {"Sr": "8 Zn at 3.44 Å and 8 Mg at 3.70 Å", "Mg1": "12 Mg (8 at 3.17 and 4 at 3.20 Å) [cuboctahedron]", "Mg2": "12 Mg (8 at 3.17 and 4 at 3.20 Å) [cuboctahedron]", "Mg3": "2 Zn at 2.81 Å (108° apart), 8 Mg (4 at 3.17 and 4 at 3.20 Å) and 2 Sr at 3.70 Å [cuboctahedron]", "Zn": "1 Zn at 2.52 Å, 4 Mg at 2.81 Å and 4 Sr at 3.44 Å"}, "lowest_mixture_of_other_formulas": [{"formula": "SrMg9Zn2", "space_group": "I4_1/amd", "share_of_atoms": 0.782, "formation_energy_eV_per_atom": -0.096, "structure_is_from": "Alexandria"}, {"formula": "SrMg2Zn", "space_group": "Cmcm", "share_of_atoms": 0.138, "formation_energy_eV_per_atom": -0.156, "structure_is_from": "Alexandria"}, {"formula": "SrMgZn5", "space_group": "Pnma", "share_of_atoms": 0.081, "formation_energy_eV_per_atom": -0.232, "structure_is_by_analogy": true}], "energy_above_that_mixture_meV_per_atom": 7}, "structure": {"cell": {"a": 4.526, "c": 10.271}, "sites": [["Sr", "1a", 0, 0, 0], ["Mg", "1b", 0, 0, 0.5], ["Mg", "1d", 0.5, 0.5, 0.5], ["Mg", "4i", 0, 0.5, 0.2844], ["Zn", "2h", 0.5, 0.5, 0.1229]], "relaxed_in": "r²SCAN", "before_relaxation": {"source": "a calculated one from the Alexandria database", "space_group": "P4/mmm", "cell": {"a": 4.456, "c": 10.761}, "sites": [["Sr", "1a", 0, 0, 0], ["Mg", "1b", 0, 0, 0.5], ["Mg", "1d", 0.5, 0.5, 0.5], ["Mg", "4i", 0, 0.5, 0.2825], ["Zn", "2h", 0.5, 0.5, 0.1195]]}}, "notes_on_the_results": {"notes": ["The formation energy is relative to fcc Sr (ferromagnetic in r²SCAN, unlike the real metal; the moments lower it by about 8 meV per atom), hcp Mg and hcp Zn.", "The relaxed crystal is itself among the listed phases, one from Alexandria.", "No moments survive from a start with parallel spins."]}, "run_times": {"relaxation_and_ground_state": ["The learned potential PET-MAD, first guess at the structure, which DFT may not use (9 atoms): 10 s on 4 vCPUs (AMD EPYC).", "r²SCAN single point, 4 runs (9 atoms): from 10 s (144 k-points, light settings) to 17 s (144 k-points, spin-polarised, light settings) on 4 vCPUs (AMD EPYC), summing to 59 s.", "r²SCAN relaxation (9 atoms, 196 k-points, 4 steps): 19 s on 4 vCPUs (AMD EPYC).", "r²SCAN relaxation (9 atoms, 432 k-points, 9 steps): 20 s on 16 vCPUs (AMD EPYC).", "r²SCAN single point with band energies (9 atoms, 216 k-points, bands at 121 k-points): 13 s on 16 vCPUs (AMD EPYC).", "Together these used 15 vCPU-minutes."]}}